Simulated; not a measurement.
{"material": "amorphous La₅₃Zr₄₀Ta₇ oxide", "nominal_atomic_percent": {"La": 19.13, "O": 63.9, "Ta": 2.53, "Zr": 14.44}, "how_its_cells_were_made": "The learned potential PET-MAD-S 1.6 cooled 6 melts of about 102 atoms (starting temperature 4000 to 4400 K) at 88 to 280 K/ps, with its pressure corrected to DFT's, to 45% of their starting temperature, and then to 300 K in a few ps. VASP, in r²SCAN+rVV10 without spin, then relaxed each glass's atoms and volume at 0 K. Springs kept the hot anions from pairing. So fast a quench leaves more disorder than a real glass has, and the composition may really crystallise or unmix.", "cell": "Number 2 of 6. One cell's values scatter about the glass's.", "atoms_in_the_cell": {"La": 20, "O": 65, "Ta": 2, "Zr": 15}, "structure": {"method": "A learned potential's quench, last relaxed in r²SCAN+rVV10 by our DFT code.", "cubic_cell_side_angstrom": 11.609, "positions_angstrom": {"La": [[6.13, 1.69, 10.63], [10.19, 1.59, 10.84], [0.92, 6.32, 2.91], [2.18, 7.08, 11.0], [4.18, 1.79, 7.04], [0.17, 9.87, 11.38], [1.65, 4.4, 6.64], [10.14, 3.07, 4.93], [6.94, 7.9, 7.84], [3.87, 3.92, 3.6], [9.93, 9.53, 8.56], [8.3, 6.79, 0.03], [4.99, 9.47, 10.61], [7.93, 4.05, 8.27], [8.64, 8.63, 3.35], [2.07, 3.4, 10.21], [2.34, 9.97, 7.83], [1.78, 0.83, 4.61], [7.07, 5.53, 4.83], [5.3, 7.39, 2.25]], "O": [[4.06, 2.8, 0.07], [10.09, 2.87, 1.31], [6.13, 9.46, 3.72], [9.78, 0.18, 7.76], [2.03, 8.38, 5.87], [4.26, 5.3, 1.75], [9.07, 4.93, 5.98], [10.68, 11.49, 1.2], [9.2, 7.1, 8.08], [10.89, 7.5, 4.31], [3.84, 8.5, 0.79], [1.95, 10.91, 0.79], [2.26, 0.83, 8.0], [6.36, 5.63, 7.3], [1.16, 4.75, 1.13], [5.97, 4.27, 9.64], [8.07, 2.07, 6.36], [3.93, 11.06, 6.24], [7.9, 3.71, 3.57], [1.16, 8.23, 1.36], [8.05, 1.03, 0.45], [10.33, 10.3, 4.08], [6.07, 6.56, 0.12], [4.0, 11.28, 2.39], [0.07, 2.35, 9.17], [9.24, 8.76, 0.95], [9.36, 5.12, 10.03], [11.2, 7.83, 10.09], [0.08, 4.2, 3.6], [8.26, 10.85, 2.41], [7.61, 6.77, 2.59], [1.21, 1.91, 0.25], [8.84, 1.45, 3.61], [7.74, 8.69, 10.28], [3.17, 7.98, 3.49], [8.42, 2.08, 9.36], [10.96, 8.59, 6.75], [11.36, 5.66, 7.19], [6.96, 3.76, 0.54], [2.86, 2.78, 5.36], [7.11, 11.22, 9.78], [0.7, 10.97, 6.2], [7.02, 10.32, 7.04], [2.42, 2.2, 2.59], [0.39, 10.66, 9.0], [3.34, 6.17, 7.0], [4.35, 0.17, 11.12], [9.78, 10.85, 10.51], [3.67, 5.38, 10.4], [2.67, 8.97, 9.88], [6.08, 1.68, 8.22], [5.61, 3.35, 5.16], [4.9, 8.29, 6.13], [5.08, 7.43, 9.02], [1.03, 5.39, 9.66], [2.33, 5.63, 4.65], [8.16, 7.58, 5.53], [6.05, 0.29, 4.67], [6.29, 10.01, 0.9], [11.43, 1.39, 3.4], [1.47, 10.24, 3.66], [3.38, 3.74, 8.17], [4.89, 6.17, 4.38], [6.32, 1.67, 2.52], [0.25, 2.21, 6.22]], "Ta": [[10.02, 0.11, 2.9], [3.49, 7.16, 5.34]], "Zr": [[6.99, 2.06, 4.64], [0.33, 9.31, 5.1], [9.98, 6.83, 6.15], [10.85, 6.09, 9.15], [8.21, 10.33, 0.05], [4.66, 5.49, 8.51], [2.62, 9.53, 2.15], [6.08, 11.21, 2.56], [0.53, 3.03, 1.92], [0.21, 0.88, 7.81], [8.05, 2.68, 1.76], [5.17, 4.73, 0.05], [7.78, 0.56, 8.03], [3.08, 0.99, 0.88], [5.58, 10.15, 5.63]]}}, "density": {"method": "The volume that VASP's r²SCAN+rVV10 gave after the learned potential's quench.", "known_error": "It was 4% from the measured density (root mean square) in 45 oxide glasses and dense films.", "g_per_cm3": 5.89}, "thermal_conductivity": {"method": "Calculated by the harmonic theory of Allen and Feldman, in r²SCAN+rVV10 without spin, by our plane-wave PAW DFT code. That relaxed the cell's atoms again at its volume, to 0.003 eV/Å, and found its force constants by perturbation theory, at 500 eV and Γ. They were interpolated to 4×4×4 wavevectors, with the long-ranged forces of the Born charges. A mode's diffusivity sums its couplings to the others by the heat flux, and we gave that sum's delta function a Gaussian's standard deviation of 0.93 meV, which is four spacings of the lower half of the modes. The modes have Bose–Einstein statistics, and the structure is frozen at every temperature. Anharmonicity, the long free paths of sound waves, any electrons' heat and a film's interfaces are left out.", "known_error": "It usually reads low, and it failed its check on films. For about 55 bulk oxide glasses at room temperature, it gave a median 0.8 of the measured value, and 0.65 to 1.1 for eight in ten. About a quarter of those were measured as diffusivities, which we multiplied by our own heat capacities. For 19 oxide and nitride films the median was 0.8 too, but that range was 0.5 to 1.6, and it predicted the changes between one laboratory's films no better than assuming none. In–Zn and In–Ga–Zn oxides read 0.45 to 0.75, and no oxide of Hf or Zr could be checked. Other temperatures are nearly unchecked, and the cold values can be much lower still, as Si₃N₄'s was at 100 K.", "at_300_k_w_per_m_k": 0.759, "along_x_y_and_z_at_300_k_w_per_m_k": [0.787, 0.752, 0.737], "by_temperature_w_per_m_k": {"100 K": 0.407, "150 K": 0.551, "200 K": 0.649, "250 K": 0.714, "300 K": 0.759, "400 K": 0.811, "500 K": 0.839, "600 K": 0.856}}, "dielectric_response": {"method": "Perturbation theory in r²SCAN+rVV10 by our DFT code, on a shifted 2×2×2 mesh, with the ions' part from the harmonic modes at Γ. One soft mode can dominate that part in a cell.", "known_error": "These weren't themselves checked against measurements. In 356 oxide cells both constants were a median 2% above those of a method in VASP, whose static constant erred by about 25% against measured oxides. That one was 1.6 to 1.8 times too high for five of nine films with much La or Zr, and only 0.4 to 0.6 of the four highest measured constants, those of Nb₂O₅, SrTa₂O₆, LaLuO₃ and a bismuth borate.", "electronic_dielectric_constant": 4.28, "static_dielectric_constant": 24.0, "mean_born_charges_e": {"La": 4.16, "O": -2.63, "Ta": 6.07, "Zr": 5.04}}, "notes_on_the_results": {"remarks": ["1 of the 6 melts showed Bragg peaks at first, and ended amorphous only when cooled again, faster."]}, "run_times": ["r²SCAN+rVV10 relaxation, perturbation theory with a field and Allen–Feldman sums in our DFT code (102 atoms): 575 s on 16 vCPUs (AMD EPYC)."]}